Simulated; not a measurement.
{"formula": "Ca2MnIr2", "space_group": "C2/c", "property": "orbital make-up of the electronic states", "method": {"name": "r²SCAN, with Löwdin's projections of the states", "program": "our DFT code", "known_error": "In our tests on 61 crystals, our DFT code and VASP agreed within 0.05 eV on a centre and 1 point on a share nine times in ten, but another choice of orbitals often changes a share by 10 to 60% of itself, and typically moves a centre by 0.1 eV, or by 0.3 for an early metal's d and 0.7 for a metal's p."}, "notes": ["Our DFT code projects the states on free atoms' orbitals, made orthogonal by Löwdin's method, and our own script averages over energy, so counts and shares are approximate.", "A shell's centre is the mean energy of the middle 80% of its filled states, over all its element's atoms, and its marks are the means around their 10% and 90% points. Its count includes its share of the bonds, so a formally empty shell has one too.", "Energies are from the Fermi level, and states are counted down to −12 eV. A shell may have gaps between its marks, so its centre is a mean and needn't be a level. Weight in a distant band can pull a mark far out, and the centre too.", "Densities of states are of both spins, and are converged to about 5%, except beside narrow peaks and in dips. Those at the Fermi level are averaged over about 0.1 eV, so beside a steep edge they take in its tail.", "The rest of the states lies in shells that aren't named, such as most elements' outer s, or in no orbital, as between the atoms. Most metals' empty p shells aren't projected on, so their neighbours' counts and shares take in part of that weight.", "The empty d shell of Ca is projected on for the shares, and not for the counts.", "The d shell of Ca is wide enough to take in part of the neighbours' states, so its weight at the Fermi level can be too high.", "These states are calculated without spin–orbit coupling, which would split Ir 5d.", "The remaining notes are on the crystal's structure and ground state.", "r²SCAN can give a metal moments that are too large, or that the real one lacks, and can choose the wrong order."], "values": {"filled_shells": {"Mn 3d": {"electrons_per_atom": 5.6, "centre_eV": -2.98, "lower_mark_eV": -4.2, "upper_mark_eV": -1.1}, "Ir 5d": {"electrons_per_atom": 8.5, "centre_eV": -2.45, "lower_mark_eV": -4.0, "upper_mark_eV": -0.9}}, "states_at_the_fermi_level_per_eV_per_atom": 0.7, "mean_states_per_eV_per_atom_in_ranges_from_the_fermi_level": {"−1.5 to 0 eV": 0.72, "−0.3 to 0 eV": 0.65, "0 to 0.3 eV": 0.54, "0 to 1.5 eV": 0.57}, "shares_at_the_fermi_level_percent": {"Ir 5d": 58, "Ca 3d": 13, "Mn 3d": 11, "the rest": 18}, "states_at_the_fermi_level_per_eV_per_atom_of_its_element": {"Ca 3d": 0.22, "Mn 3d": 0.4, "Ir 5d": 1.02}}, "structure": {"cell": {"a": 9.603, "b": 5.714, "c": 7.775, "beta": 101.87}, "sites": [["Ca", "8f", 0.1493, 0.1335, 0.1471], ["Mn", "4e", 0, 0.5915, 0.25], ["Ir", "8f", 0.1336, 0.3576, 0.5032]], "relaxed_in": "r²SCAN", "starting_structure": "a calculated one from the Alexandria database"}, "ground_state": {"method": "r²SCAN", "program": "our DFT code", "energy_above_hull_meV_per_atom": 0, "magnetic_order": "ferrimagnetic"}, "notes_on_the_results": {"notes": ["Within 1.5 eV of the Fermi level the density of states, per eV and atom and averaged over about 0.1 eV, is highest (1.34) at the lower end of that range. Within 1.5 eV of the Fermi level it is lowest (0.42) at +0.70 eV."]}, "run_times": {"this_property": ["Our DFT code, r²SCAN single point with density of states, 2 runs (10 atoms, 245 k-points, 1,764-point k-mesh for the density of states, spin-polarised): 5.4 to 5.8 min each on 16 vCPUs (Intel Xeon).", "Of these, the runs added for the analysis of the shells (methods run: r²SCAN) used 92 vCPU-minutes.", "Of these, the runs added for the analysis of the Fermi level (methods run: r²SCAN) used 86 vCPU-minutes.", "A calculation may also rest on runs that weren't added for it."]}}